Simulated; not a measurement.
{"formula": "MgNi7", "space_group": "Fm-3m", "property": "magnetocrystalline anisotropy and orbital moments", "method": {"name": "r²SCAN with spin–orbit coupling, by second variation with a local stand-in for r²SCAN's exchange–correlation kernel in the spins' response", "program": "dft", "known_error": "We haven't tested its orbital moments against measurements."}, "notes": ["Orbital moments are means over a site's atoms, within atomic spheres, in second variation, and positive where parallel to the atom's spin.", "The finest k-mesh has 432 points, with 60 empty bands and a smearing of 0.1 eV.", "An element's sites are numbered as they come in the structure.", "The remaining notes are on the crystal's structure and ground state.", "r²SCAN can give a metal moments that are too large, or that the real one lacks, and can choose the wrong order."], "values": {"anisotropy_constant_MJ_per_m3": null, "spin_magnetisation_T": 0.56, "orbital_moments_μB": {"spins along a": {"Ni1": 0.056, "Ni2": 0.041}}}, "structure": {"cell": {"a": 7.069}, "sites": [["Mg", "4a", 0, 0, 0], ["Ni", "4b", 0.5, 0.5, 0.5], ["Ni", "24d", 0, 0.25, 0.25]], "relaxed_in": "r²SCAN", "starting_structure": "a calculated one from the Alexandria database"}, "ground_state": {"method": "r²SCAN", "program": "dft", "energy_above_hull_meV_per_atom": 65, "magnetic_order": "ferromagnetic"}, "notes_on_the_results": {"notes": ["Spin–orbit coupling is added to the collinear state by second variation. In r²SCAN the spin moments within atomic spheres are Mg −0.04, Ni1 0.83, Ni2 0.65 μB.", "The crystal and its order are cubic, so to second order in the coupling no direction is favoured. The fourth-order constant that is left isn't calculated. In a metal it is usually some hundredths of a MJ/m³, but can be much more where an atom has a large orbital moment."]}, "run_times": {"this_property": ["r²SCAN single point with force-theorem magnetic anisotropy (8 atoms, 432 k-points, spin-polarised): 40 s on 4 vCPUs (Intel Xeon)."]}}